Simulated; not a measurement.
{"material": "amorphous Si₆₅Al₂₃Ca₁₂ oxynitride with 36% N", "family": "silicate glasses and oxynitrides", "design": {"base": "Si", "second": "Ca", "second_percent": 12, "third": "Al", "third_percent": 23, "fourth": null, "fourth_percent": 0, "nitrogen": 36}, "nominal_atomic_percent": {"Al": 9.22, "Ca": 4.81, "N": 21.58, "O": 38.36, "Si": 26.04}, "method": "One cell of this glass, which learned potentials quenched from the melt and DFT then relaxed. One cell's values scatter about the glass's. Springs kept the hot anions from pairing. So fast a quench leaves more disorder than a real glass has, and the composition may really crystallise or unmix. VASP then calculated the cells in r²SCAN+rVV10 at one k-point, without spin. A cell counts as relaxed if no force is over 0.15 eV/Å. A learned potential proposes how the ions follow a strain or a field, and directions in which it slides are pinned. That can leave one cell's modulus a fifth too high. The moduli are Voigt's averages, an upper bound. Neighbours are counted within 1.32 times the cation's usual distance to its three nearest anions, and their means are over the cations. The mean bond length averages each kind of bond's median. The formation energy is from the elements' crystals and molecules, whose runs had their own cutoff and k-meshes, with no correction. The electrons' responses are plain r²SCAN's. The spectrum is of independent electrons on a finer mesh, with the empty bands raised by HSE06's shift. Tauc's line is fitted where α is 30,000 to 200,000 per cm, and no gap is given where it ends well below the cells' lowest transitions. The index is at 633 nm, from ε∞ in a finite field, with that spectrum's dispersion.", "check_against_measurements": {"summary": "Against measurements on dense films and bulk glasses of oxides and oxynitrides, this method's mean error, and its root-mean-square error in a change, were: density 1% low and 5% (45 cases); Young's modulus 18% low and 21% (29 cases); index 1% high and 3% (34 cases); dielectric constant κ 3% low and 37% (76 cases); Tauc gap 13% low and 23% (31 cases, and 1 with no value). Over amorphous materials of all sorts, they were 1% high and 2% for 50 bond lengths, and 1% high and 13% for 53 coordination numbers. No formation energy or thermal conductivity was compared.", "properties": {"density": {"bar": "met", "least_change_taken_as_resolved": "12%"}, "Young's modulus": {"bar": "missed, with an error in a change of 21% (23% among films), against a bar of 11% and 64% for predicting no change", "least_change_taken_as_resolved": "26%"}, "refractive index": {"bar": "missed, with an error in a change of 4.1% among films, against a bar of 3.5% and 19% for predicting no change", "least_change_taken_as_resolved": "7%"}, "dielectric constant κ": {"bar": "missed, with an error in a change of 37% (45% among films), against a bar of 15% and 90% for predicting no change", "least_change_taken_as_resolved": "57%"}, "Tauc gap": {"bar": "missed, with an error in a change of 23%, against a bar of 9% and 39% for predicting no change", "least_change_taken_as_resolved": "26%"}, "mean bond length": {"bar": "missed, with an error in a change of 2.7% among films, against a bar of 2% and 22% for predicting no change", "least_change_taken_as_resolved": "4%"}, "mean coordination number": {"bar": "missed, with an error in a change of 13% (15% among films), against a bar of 10% and 69% for predicting no change", "least_change_taken_as_resolved": "17%"}}}, "atoms_in_the_cell": {"Al": 9, "Ca": 5, "N": 21, "O": 37, "Si": 25}, "density_g_per_cm3": 2.739, "youngs_modulus_gpa": 130.919, "mean_coordination": 4.308, "mean_bond_length_angstrom": 1.855, "formation_energy_ev_per_atom": -2.333, "static_dielectric_constant": 6.929, "refractive_index": 1.73, "tauc_gap_ev": 5.296, "bulk_modulus_gpa": 87.07, "shear_modulus_gpa": 52.393, "electronic_dielectric_constant": 2.933, "hse06_gap_between_levels_at_gamma_ev": 4.363, "failures": [], "structure_from_the_learned_potential": {"cubic_cell_side_angstrom": 10.73, "positions_angstrom": {"Al": [[2.999, 2.588, 3.329], [1.088, 7.736, 6.732], [5.516, 2.436, 0.012], [4.576, 4.425, 9.228], [5.702, 7.57, 9.309], [8.926, 1.177, 8.804], [4.309, 4.81, 1.563], [8.652, 7.374, 4.427], [8.728, 9.091, 2.569]], "Ca": [[3.642, 9.945, 3.632], [5.465, 1.307, 5.677], [0.117, 1.194, 2.641], [1.403, 0.102, 6.476], [0.552, 3.686, 8.35]], "N": [[4.014, 3.68, 0.126], [4.826, 0.895, 10.081], [2.714, 10.526, 8.449], [3.783, 9.944, 1.397], [8.309, 10.187, 8.214], [6.105, 3.447, 9.303], [3.918, 4.369, 3.472], [4.967, 8.791, 5.141], [6.489, 7.873, 7.68], [7.373, 8.322, 3.535], [9.998, 8.349, 3.686], [1.762, 2.571, 6.557], [10.694, 0.512, 8.601], [5.581, 5.968, 5.57], [2.603, 5.717, 1.699], [3.126, 4.478, 8.013], [6.175, 4.888, 1.606], [1.697, 7.076, 8.435], [8.459, 0.304, 2.369], [1.423, 9.828, 2.665], [6.221, 2.157, 1.826]], "O": [[1.345, 2.902, 3.801], [10.419, 3.857, 5.57], [1.376, 5.54, 4.208], [4.46, 3.495, 5.881], [9.474, 5.699, 4.007], [8.513, 6.181, 1.655], [8.194, 4.811, 10.232], [5.078, 9.031, 9.875], [0.353, 6.433, 0.018], [3.545, 6.956, 3.954], [0.042, 4.747, 1.969], [8.207, 6.846, 5.959], [8.757, 2.935, 8.435], [1.292, 0.105, 0.248], [10.726, 1.159, 5.007], [8.444, 1.062, 10.474], [10.675, 9.069, 6.965], [4.173, 1.894, 7.619], [6.39, 3.627, 4.161], [3.28, 6.966, 6.538], [1.357, 4.122, 10.634], [6.475, 10.368, 1.031], [8.449, 3.689, 2.569], [10.41, 8.587, 9.43], [1.644, 8.713, 5.177], [3.676, 1.333, 4.291], [7.234, 9.935, 5.829], [6.056, 0.019, 3.714], [0.14, 6.355, 6.26], [5.556, 10.558, 7.627], [1.923, 8.378, 0.189], [2.415, 2.269, 1.649], [1.965, 2.104, 9.614], [6.594, 6.889, 10.595], [4.435, 6.287, 9.021], [8.823, 9.08, 0.782], [7.291, 5.171, 7.698]], "Si": [[2.738, 5.679, 3.379], [4.92, 10.178, 0.236], [1.132, 5.37, 0.928], [1.514, 0.509, 9.393], [0.777, 8.887, 3.823], [2.485, 2.939, 0.19], [0.021, 5.351, 5.059], [0.942, 7.666, 9.852], [7.593, 4.055, 8.883], [9.304, 5.06, 2.479], [3.083, 6.214, 8.008], [7.33, 5.714, 0.595], [8.223, 10.548, 0.687], [4.271, 0.481, 8.524], [2.159, 9.707, 1.108], [6.908, 9.553, 7.414], [6.9, 6.464, 6.766], [6.778, 0.659, 2.398], [6.444, 9.26, 4.537], [6.797, 3.589, 2.534], [0.71, 2.577, 5.253], [4.416, 7.258, 5.33], [3.268, 3.118, 6.985], [9.951, 9.659, 8.291], [5.133, 4.486, 4.787]]}}, "structure_relaxed_by_dft": {"cubic_cell_side_angstrom": 10.719, "positions_angstrom": {"Al": [[2.986, 2.583, 3.316], [1.117, 7.72, 6.726], [5.513, 2.434, 0.013], [4.584, 4.422, 9.215], [5.702, 7.563, 9.301], [8.93, 1.184, 8.789], [4.307, 4.825, 1.553], [8.64, 7.353, 4.416], [8.713, 9.064, 2.556]], "Ca": [[3.623, 9.929, 3.63], [5.437, 1.287, 5.664], [0.105, 1.214, 2.619], [1.413, 0.099, 6.458], [0.561, 3.716, 8.333]], "N": [[4.011, 3.681, 0.126], [4.817, 0.894, 10.071], [2.711, 10.504, 8.439], [3.772, 9.953, 1.4], [8.306, 10.18, 8.2], [6.109, 3.444, 9.302], [3.918, 4.362, 3.467], [4.95, 8.791, 5.138], [6.48, 7.872, 7.671], [7.361, 8.301, 3.531], [9.992, 8.309, 3.661], [1.753, 2.567, 6.553], [10.688, 0.513, 8.572], [5.568, 5.967, 5.573], [2.595, 5.71, 1.696], [3.125, 4.475, 8.007], [6.173, 4.889, 1.61], [1.7, 7.072, 8.448], [8.442, 0.29, 2.364], [1.41, 9.837, 2.661], [6.207, 2.155, 1.827]], "O": [[1.335, 2.903, 3.795], [10.393, 3.838, 5.569], [1.378, 5.523, 4.216], [4.46, 3.483, 5.878], [9.468, 5.681, 4.011], [8.509, 6.175, 1.67], [8.202, 4.802, 10.233], [5.075, 9.02, 9.874], [0.333, 6.438, 0.036], [3.537, 6.944, 3.953], [0.045, 4.724, 1.966], [8.211, 6.841, 5.958], [8.767, 2.944, 8.427], [1.279, 0.112, 0.237], [10.714, 1.142, 4.991], [8.452, 1.064, 10.459], [10.683, 9.051, 6.956], [4.165, 1.882, 7.606], [6.389, 3.625, 4.16], [3.254, 6.97, 6.533], [1.353, 4.13, 10.604], [6.468, 10.362, 1.023], [8.444, 3.67, 2.567], [10.401, 8.588, 9.421], [1.646, 8.707, 5.163], [3.645, 1.328, 4.292], [7.222, 9.928, 5.818], [6.036, 0.013, 3.706], [0.164, 6.327, 6.278], [5.554, 10.549, 7.624], [1.916, 8.373, 0.207], [2.393, 2.267, 1.641], [1.957, 2.111, 9.591], [6.608, 6.883, 10.573], [4.44, 6.282, 9.013], [8.818, 9.062, 0.769], [7.288, 5.169, 7.695]], "Si": [[2.734, 5.667, 3.375], [4.911, 10.171, 0.24], [1.126, 5.366, 0.926], [1.511, 0.514, 9.37], [0.765, 8.887, 3.815], [2.479, 2.943, 0.18], [0.021, 5.335, 5.066], [0.935, 7.662, 9.855], [7.594, 4.055, 8.881], [9.299, 5.044, 2.483], [3.079, 6.208, 8.01], [7.331, 5.71, 0.6], [8.22, 10.534, 0.682], [4.265, 0.475, 8.517], [2.148, 9.712, 1.107], [6.903, 9.546, 7.407], [6.898, 6.462, 6.762], [6.767, 0.658, 2.398], [6.433, 9.245, 4.529], [6.788, 3.586, 2.532], [0.702, 2.567, 5.248], [4.404, 7.254, 5.328], [3.264, 3.11, 6.979], [9.947, 9.651, 8.272], [5.127, 4.481, 4.785]]}}, "run_times": ["melt and quench on the learned potential PET-MAD-S 1.6 (with VASP's single points, to correct its pressure), 6 runs (97 to 98 atoms): 6,824 to 7,928 s each on 4 vCPUs (AMD EPYC).", "r²SCAN+rVV10 relaxation in VASP, 6 runs (97 to 98 atoms): 292 to 750 s each on 16 vCPUs (AMD EPYC).", "r²SCAN response to a field in VASP, 4 runs (97 to 98 atoms): 672 to 1,378 s each on 16 vCPUs (AMD EPYC, Intel Xeon).", "r²SCAN+rVV10 force constants in VASP, 4 runs (97 to 98 atoms): 431 to 595 s each on 16 vCPUs (AMD EPYC, Intel Xeon).", "r²SCAN+rVV10 elastic constants in VASP, 6 runs (97 to 98 atoms): 663 to 1,103 s each on 16 vCPUs (AMD EPYC).", "HSE06 levels in VASP, 4 runs (97 to 98 atoms): 140 to 202 s each on 16 vCPUs (AMD EPYC).", "r²SCAN optical spectrum in VASP, 4 runs (97 to 98 atoms): 498 to 550 s each on 16 vCPUs (AMD EPYC)."]}